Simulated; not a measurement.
{"formula": "BaZrO3", "space_group": "R-3c", "property": "point defect", "of": {"defect": "Zr on Ba's site"}, "method": {"name": "r²SCAN supercell at one k-point, searched from several starting structures in PBEsol, corrected for its size, and set against HSE06's band edges", "program": "VASP 6.6.1, with our DFT code for the band edges and the permittivity, and pydefect 0.10.1 for the correction"}, "notes": ["Charges from +2 to −2 were calculated, in a supercell of 60 atoms whose images lie 10.3 Å apart. There, at one mean-value k-point, away from Γ, VASP relaxed 18 defect structures with PBEsol, and then, with r²SCAN, the best at each charge that the defect held. A relaxation stops, often at its first step in the second functional, once it is predicted to gain under 4 meV more in the first or 8 meV in the second, and that gain is counted. One that runs out of steps may have up to 50 meV left. The size correction (after Kumagai and Oba) uses a static permittivity of 53 to 54 by axis.", "Where Zr has a partly filled d or f shell, its levels are less sure, since r²SCAN misplaces such a shell.", "Each charge's spin was chosen at a k-point that splits degenerate levels, and in PBEsol unless another came close there, so a higher one may be the true one. Only the nearest neighbours are listed, so longer bonds may be left out. HSE06 often makes so wide a gap too narrow, by a few tenths of an eV or, in the widest, by over 2 eV, so levels may lie further from one edge or both than is given, and one just inside the true gap may be missed. The edges' error also passes into the formation energies of charged states, and of those with a shallow or localised carrier.", "The remaining notes are on the crystal's structure and ground state.", "The gap in r²SCAN is typically 20 to 30% too narrow, by our tests."], "caution": "Some of these results are doubtful; see the notes after them.", "values": {"host_band_gap_eV": 4.7, "stable_charges": [2, 1, 0], "further_charges_may_be_stable": true, "transition_levels": [{"charges": "+2/+1", "above_valence_band_eV": 3.71, "below_conduction_band_eV": 0.99, "kind": "electron localised at the defect"}, {"charges": "+1/0", "above_valence_band_eV": null, "below_conduction_band_eV": null}], "formation_energy_with_fermi_level_at_valence_band_top_eV": {"+2": -5.54, "+1": -1.82, "0": null, "-2": 12.77}, "formation_energy_with_fermi_level_in_mid_gap_eV": -0.83, "growth_for_these_energies": {"favours_the_defect": "most", "chemical_potentials_from_elements_at_0_K_eV": {"Zr": -0.4, "Ba": -1.34}, "in_equilibrium_with": ["solid ZrO₂ from the Materials Project", "solid ZrO (structure by analogy)"]}, "opposite_growth": {"chemical_potentials_from_elements_at_0_K_eV": {"Zr": -10.06, "Ba": -4.62}, "in_equilibrium_with": ["O₂ gas at 1000 K and 1 bar", "solid Ba₄Zr₃O₁₀ from Alexandria"], "adds_to_formation_energy_eV": 6.38}, "unpaired_electrons": {"+2": 0, "+1": 1}, "capture_of_a_carrier": {"charge_before": 1, "captures": "hole", "zero_phonon_line_eV": 3.71, "relaxation_energy_eV": 0.93, "mean_phonon_energy_meV": 59, "huang_rhys_factor": 15.8, "classical_barrier_to_nonradiative_capture_eV": 2.07, "emission_peak_if_radiative_eV": 2.78, "emission_width_at_300_K_eV": 0.61}}, "structure": {"cell": {"a": 5.947, "c": 14.564}, "sites": [["Ba", "6a", 0, 0, 0.25], ["Zr", "6b", 0, 0, 0], ["O", "18e", 0.4921, 0, 0.25]], "relaxed_in": "r²SCAN", "starting_structure": "a calculated one from the Open Quantum Materials Database"}, "ground_state": {"method": "r²SCAN", "program": "our DFT code", "energy_above_hull_meV_per_atom": 0, "magnetic_order": "none"}, "notes_on_the_results": {"notes": ["Aligned by the mean electrostatic potential, HSE06's valence-band top lies 0.72 eV below r²SCAN's, and its conduction-band bottom 0.29 eV above r²SCAN's, whose gap is 3.69 eV with the supercell's settings. Unless it is said below, a deep level stays put while those edges move, so its depth changes by that edge's shift.", "At the level (+2/+1) the electron is localised on a single Zr (one with 6 O neighbours). Its energy is taken from the orbital that it fills, in the distorted cell with that orbital empty, since r²SCAN would spread it out, and moves with the conduction-band bottom from r²SCAN to HSE06. The level (+1/0) isn't given: a further electron may well be held like the one before it, but this method can't show how deeply. It isn't known whether the defect can turn negative.", "At a charge of +2, it has 6 O at 2.05 to 2.27 Å, where Ba had 12 O at 2.93 to 3.02 Å (of which 6 O are now 3.55 to 3.86 Å away), and lies 0.9 Å off the site. At a charge of +1 the defect has the localised electron. 82% of its orbital is on one Zr. The Zr's 6 bonds to O, of 2.05 to 2.27 Å, lengthen by between 0.02 and 0.26 Å.", "At a charge of −2 it or the atoms near it can rearrange, but the best such structure that was found misses being stable by 0.49 eV where it comes nearest: it has 4 O at 2.28 Å, where Ba had 12 O at 2.93 to 3.02 Å (of which 8 O are now 3.26 to 4.18 Å away), and lies 1.3 Å off the site.", "At a charge of +1 the defect can capture a hole from the valence-band top, which frees 3.71 eV. The atoms then move, by 2.2 amu^½ Å in mass-weighted distance, and give 0.93 eV to phonons, so the emission peaks at 2.78 eV. Of that relaxation, 0.39 eV is the correction for the cell's size, mostly for the ions' polarisation beyond it. The motion and its forces are only those within the cell. By the forces that set off that motion, the phonons' mean energy is 59 meV, and so the Huang–Rhys factor is 16. That makes the band 0.55 eV wide at half its height in the cold, and 0.61 eV at 300 K. The two states' parabolas cross 2.1 eV up, which is the classical barrier to capture without light. Any error in HSE06's gap passes into these energies. Stiff modes rule the phonons' mean energy, so the Huang–Rhys factor is a lower bound. This isn't the light of a transition within Zr's own d or f shells, which wasn't calculated. The hole is taken from its band's edge, though by this method it first traps itself in this crystal, by 0.37 eV, which would lower the zero-phonon line by as much. In our tests in GaN, this method's emission peaks were 0.15 to 0.9 eV too low.", "These further numbers aren't settled. By r²SCAN's own states, at +2, +1, 0, −1 and −2, without the trapped one, (+1/0) lies 0.18 eV below the conduction-band bottom, and (0/−1) lies 0.06 eV below the conduction-band bottom.", "These numbers aren't settled, and are only for information. With the Fermi level at the valence-band top, the formation energy came out at 2.88 eV or less at a charge of 0. A bound isn't a run's energy, but that of the next charge with a weakly bound carrier added.", "With the Fermi level at the valence-band top, the formation energy is 7.65 eV at a charge of −1. By these runs that charge is never stable, and in a larger cell the defect may not keep it.", "O₂ is taken as no richer than at 1000 K and 1 bar, and all else is at 0 K. With the Fermi level less than 2.77 eV above the valence-band top its energy is below zero, so it would form until it had pushed the Fermi level back.", "The remaining notes are on the crystal's structure and ground state.", "The crystal's structure is within 0.1 Å of space group Pm-3m."], "on_the_method": {"known_error": "This sort of defect wasn't checked systematically, but donors' levels deeper than 0.1 eV were 0.4 eV from measured ones on average, and anion vacancies' 0.6 eV; formation energies were 0.5 eV off for Schottky and Frenkel pairs, nearly all in halides, and a like calculation of neutral oxygen vacancies was 0.8 eV off."}}, "run_times": {"this_property": ["Our DFT code, r²SCAN single point, 2 runs (10 atoms): 6 s (4×4×4 k-mesh) and 10 s (7×7×7 k-mesh) on 4 vCPUs (AMD EPYC).", "Our DFT code, HSE06 single point (10 atoms, 50 k-points): 11 s on 16 vCPUs (AMD EPYC).", "Our DFT code, r²SCAN single point with band energies (10 atoms, 5×5×5 k-mesh, bands at 4 k-points): 7 s on 4 vCPUs (AMD EPYC).", "Our DFT code, r²SCAN DFPT Γ-point phonons, permittivity and Born charges with their ground state (10 atoms, 4×4×4 k-mesh, further k-points of its own for the field's response): 14 s on 16 vCPUs (AMD EPYC).", "pydefect, finite-size charge corrections, 23 runs: 2 to 3 s each on 4 vCPUs (AMD EPYC), summing to 59 s.", "Its runs, timed or not, include those on the perfect crystal, and any on an element, but not those behind its hull of competing phases."]}}